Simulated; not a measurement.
{"formula": "Hf2Ti2C3", "space_group": "C2/m", "property": "Bader charges", "method": {"name": "r²SCAN, with Bader's analysis of the density", "program": "our DFT code", "known_error": "In our tests on over 100 crystals, our DFT code's and VASP's mean charges of an element differed by 0.01 e in the median, and by about 0.3 e at most, in perchlorates, where our DFT code's match a calculation with all the electrons."}, "notes": ["Sites are numbered by element in the order of the structure's list, and are given only where an element's atoms differ by 0.05 e or more.", "A Bader charge is not an oxidation state: in a salt it's usually smaller, and in an alloy it also counts how the atoms share the space.", "Our own script averages the atoms' charges, and gives any maximum of the density on a bond between two like atoms of a non-metal or metalloid to those atoms.", "Electrons between the atoms, as in an electride, count as an atom's unless the density has a maximum there.", "The values leave out spin–orbit coupling."], "structure": {"cell": {"a": 10.714, "b": 3.222, "c": 5.432, "beta": 103.6}, "sites": [["Hf", "4i", 0.3805, 0, 0.1331], ["Ti", "4i", 0.1422, 0, 0.3557], ["C", "2a", 0, 0, 0], ["C", "4i", 0.2496, 0, 0.7401]], "relaxed_in": "r²SCAN", "starting_structure": "a calculated one from the Alexandria database"}, "values": {"mean_charges_e": {"Hf": 1.73, "Ti": 1.48, "C": -2.14}, "charges_of_unlike_sites_e": {"C1": -2.21, "C2": -2.1}, "mean_basin_volumes_Å3": {"Hf": 13.8, "Ti": 10.7, "C": 14.0}}, "ground_state": {"method": "r²SCAN", "program": "our DFT code", "energy_above_hull_meV_per_atom": 13, "magnetic_order": "none"}, "run_times": {"this_property": ["Our DFT code, r²SCAN single point with Bader charges (7 atoms, 972 k-points): 24 s on 4 vCPUs (AMD EPYC)."]}}